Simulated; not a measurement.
{"material": "amorphous ZrSiO₄", "defect": "Nb in place of Zr", "method": "These results are calculated by density functional theory, in the hybrid HSE06 unless a key names another functional. The film is modelled by 6 periodic cells, with no surface, which were chosen from 8 for a low energy, a wide gap and few dangling bonds. First the learned potential PET-MAD-S 1.6 quenched them from the melt at about 70 K/ps, with springs to keep hot anions from pairing. r²SCAN then aged each by keeping whichever of over 100 local disturbances lowered it, and r²SCAN+rVV10 relaxed it to zero stress. Plain r²SCAN then relaxed its atoms once more. Each site is a random Zr atom of a cell. The film only relaxes about the defect, and isn't melted or annealed with it, so an impurity that was there during growth may be bonded otherwise. Our plane-wave PAW DFT code relaxed each charge at fixed volume and spin, first in r²SCAN (500 eV) from distorted starts and from the neighbouring charges' structures, and then in HSE06 (450 eV) from the best of those, at Γ. Spin–orbit coupling and zero-point motion are left out. Charged cells have Kumagai and Oba's correction, and vertical levels that of Gake et al., both in our own code, with the film's dielectric constants from perturbation theory in r²SCAN, at Γ in one to three of its cells.", "known_error": "In our tests, mostly on vacancies, H and main-group guests in oxides and nitrides, a site's thermodynamic level in HSE06 moved by 0.05 eV in VASP at the same structures (root mean square), by 0.2 in a cell four times as large, and by 0.2 with 60% more starts, which moved a mean of six sites by 0.1. Most hardly moved, and a few by 1 eV or more. Those starts moved HSE06's vertical levels by 0.4 eV, and formation energies in both HSE06 and r²SCAN by 0.2, apart from two sites in Si₃N₄. Where we compared them, HSE06's gaps of such cells lay from about 1.5 eV under measured ones (SiO₂ and AlN) to about 1 over (Nb₂O₅), so whether a level near an edge is in a real film's gap isn't settled.", "check_against_measurements": "In HSE06, eleven vertical levels in amorphous oxides were 0.9 eV from measured absorption, photoemission and detrapping energies (root mean square), which misses our bar of 0.6, though an absorption also has the attraction that these leave out. The error in a change was 1.2 eV, against 2.1 for predicting none. HSE06's thermodynamic levels in two silicate glasses failed against redox potentials in melts: under 80% of pairs were in order, and changes were worse than predicting none. A melt compensates each charge and these cells don't, and the errors follow the defect's charge, by about 1 eV for each unit.", "definitions": "A level is the Fermi level at which two relaxed charges are equal in energy, whatever barrier lies between them. A vertical level keeps the atoms of its first charge, and has no attraction between electron and hole. Each method's edges are its own highest filled and lowest empty levels of the same cell with nothing added. They can be tail states, and they and the film's own traps can lie on the miscoordinated atoms that a fast quench leaves. U is the level at which a charge gains an electron less that at which it loses one. It is given only at sites where every carrier is on or beside the defect, and the spin on the Nb changes in both steps with no bond between anions made or broken, so its mean needn't be the difference of the mean levels. A carrier counts as spread if under about half of it lies in a sphere of 15 atoms' volume. So small a cell can't hold a shallow, hydrogen-like state. A state with no unpaired electron is spin-restricted. Each method has its own state of each charge, which is the lowest that it found, except that one with a spread carrier has to be 0.7 eV lower to count, and one with a carrier trapped elsewhere 0.5 eV. Charges that weren't tried can be lower, as the film itself can trap further carriers. A bond is any contact within 0.45 Å of the covalent radii's sum that no third atom bridges at over 80°. Formation energies have the Fermi level at the method's own valence edge, and exchange atoms with bcc Nb and ω-Zr. They leave out what the glass itself gained, where undoing the defect shows a gain. If the Nb held all the change, its formal valence would be the charge plus 4.", "charges_tried": ["+1", "0", "−1"], "sites": 6, "levels": [{"charges": "+1/0", "above_valence_edge_in_hse06_ev": {"mean": 3.68, "standard_deviation": 0.5, "sites": 6}, "below_conduction_edge_in_hse06_ev": {"mean": 1.88, "standard_deviation": 0.42, "sites": 6}, "above_valence_edge_by_site_in_hse06_ev": [3.99, 3.17, 4.2, 3.12, 4.17, 3.45], "above_valence_edge_in_r2scan_ev": {"mean": 3.04, "standard_deviation": 0.43, "sites": 6}}, {"charges": "0/−1", "above_valence_edge_in_hse06_ev": {"mean": 4.63, "standard_deviation": 0.34, "sites": 6}, "below_conduction_edge_in_hse06_ev": {"mean": 0.94, "standard_deviation": 0.28, "sites": 6}, "above_valence_edge_by_site_in_hse06_ev": [4.82, 4.64, 4.94, 4.11, 4.92, 4.35], "above_valence_edge_in_r2scan_ev": {"mean": 3.8, "standard_deviation": 0.29, "sites": 6}}], "vertical_levels": [{"from_charge": "+1", "to_charge": "0", "above_valence_edge_in_hse06_ev": {"mean": 4.95, "standard_deviation": 0.45, "sites": 6}, "below_conduction_edge_in_hse06_ev": {"mean": 0.62, "standard_deviation": 0.39, "sites": 6}, "above_valence_edge_by_site_in_hse06_ev": [5.24, 4.42, 5.38, 4.55, 5.43, 4.65]}, {"from_charge": "0", "to_charge": "+1", "above_valence_edge_in_hse06_ev": {"mean": 2.36, "standard_deviation": 0.45, "sites": 6}, "below_conduction_edge_in_hse06_ev": {"mean": 3.21, "standard_deviation": 0.37, "sites": 6}, "above_valence_edge_by_site_in_hse06_ev": [2.67, 1.83, 2.91, 1.88, 2.63, 2.25]}, {"from_charge": "0", "to_charge": "−1", "above_valence_edge_in_hse06_ev": {"mean": 5.41, "standard_deviation": 0.23, "sites": 2}, "below_conduction_edge_in_hse06_ev": {"mean": 0.09, "standard_deviation": 0.01, "sites": 2}, "above_valence_edge_by_site_in_hse06_ev": [null, null, null, 5.25, null, 5.57], "notes_on_hse06": ["At 4 of the 6 sites there is no value, as a carrier lay away from the defect, the orbital nearest the gap wasn't the defect's, the changed state wasn't found on it, or a calculation failed. The mean leaves such sites out."]}, {"from_charge": "−1", "to_charge": "0", "above_valence_edge_in_hse06_ev": {"mean": 3.29, "standard_deviation": 0.22, "sites": 6}, "below_conduction_edge_in_hse06_ev": {"mean": 2.28, "standard_deviation": 0.18, "sites": 6}, "above_valence_edge_by_site_in_hse06_ev": [3.33, 3.22, 3.55, 2.98, 3.53, 3.14]}], "u_by_charge_in_hse06_ev": {"0": {"mean": 0.94, "standard_deviation": 0.28, "sites": 6}}, "states_in_hse06": [{"charge": "+1", "sites_where_it_is_the_lowest_of_the_charges_tried_somewhere_in_the_gap": 6, "sites_by_unpaired_electrons": {"0": 6}, "bonds_of_the_added_Nb": {"O": {"mean_number": 6.3, "mean_length_angstrom": 2.05}}, "formation_energy_in_r2scan_ev": {"mean": 0.09, "standard_deviation": 0.38, "sites": 6}}, {"charge": "0", "sites_by_where_its_carriers_lie": {"on or beside the defect": 6}, "sites_where_it_is_the_lowest_of_the_charges_tried_somewhere_in_the_gap": 6, "sites_by_unpaired_electrons": {"1": 6}, "sites_by_element_with_most_spin": {"Nb": 6}, "spin_on_the_added_Nb_where_the_state_has_unpaired_electrons": {"mean": 0.77, "standard_deviation": 0.05, "sites": 6}, "bonds_of_the_added_Nb": {"O": {"mean_number": 6.2, "mean_length_angstrom": 2.11}}, "formation_energy_in_r2scan_ev": {"mean": 3.12, "standard_deviation": 0.22, "sites": 6}}, {"charge": "−1", "sites_by_where_its_carriers_lie": {"on or beside the defect": 6}, "sites_where_it_is_the_lowest_of_the_charges_tried_somewhere_in_the_gap": 6, "sites_by_unpaired_electrons": {"2": 4, "0": 2}, "sites_by_element_with_most_spin": {"Nb": 4}, "spin_on_the_added_Nb_where_the_state_has_unpaired_electrons": {"mean": 1.52, "standard_deviation": 0.07, "sites": 4}, "bonds_of_the_added_Nb": {"O": {"mean_number": 5.8, "mean_length_angstrom": 2.15}}, "formation_energy_in_r2scan_ev": {"mean": 6.92, "standard_deviation": 0.4, "sites": 6}}], "film": {"cells": 6, "atoms_in_a_cell": {"O": 72, "Si": 18, "Zr": 18}, "atoms_of_all_its_cells_by_number_of_bonds_in_r2scan": {"O": {"2": 202, "3": 216, "4": 14}, "Si": {"4": 105, "5": 3}, "Zr": {"5": 14, "6": 57, "7": 35, "8": 2}}, "density_in_r2scan_rvv10_g_per_cm3": 3.78, "static_dielectric_constant_in_r2scan": 10.42, "electronic_dielectric_constant_in_r2scan": 3.32, "gap_in_hse06_ev": 5.57, "gap_in_r2scan_ev": 4.33, "cells_found_to_trap_one_hole_stably_with_nothing_added_in_hse06": "6 of 6", "level_of_that_hole_above_valence_edge_in_hse06_ev": {"mean": 0.85, "standard_deviation": 0.1, "sites": 6}, "cells_found_to_trap_one_electron_stably_with_nothing_added_in_hse06": "6 of 6", "level_of_that_electron_above_valence_edge_in_hse06_ev": {"mean": 5.01, "standard_deviation": 0.16, "sites": 6}}, "run_times": ["a batch of r²SCAN relaxations in our DFT code, 71 runs (108 atoms): 12 to 591 s each on 16 vCPUs (AMD EPYC, Intel Xeon).", "a batch of HSE06 relaxations in our DFT code, 33 runs (108 atoms): 37 to 432 s each on 16 vCPUs (AMD EPYC).", "a batch of HSE06 single points in our DFT code, 6 runs (108 atoms): 188 to 295 s each on 16 vCPUs (AMD EPYC)."]}